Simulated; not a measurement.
{"film": "amorphous In–Ga–Zn oxide (In:Ga:Zn = 3:1:1)", "defect": "an added H₂ molecule", "method": "Plane-wave PAW DFT in our DFT code, at the one k-point (¼, ¼, ¼) and at the film's own fixed lattice. r²SCAN found the structures, with the middle of a smooth cutoff at 330 eV in the searches and then at 540 eV. HSE06, DD-PBE0 and HISS are single points at those structures, at 510 eV. DD-PBE0 has 1/ε∞ = 0.26 of exact exchange, by the film's calculated ε∞, and HISS is a double range-separated hybrid. An even number of electrons was relaxed without spin, and then tested for a lower magnetic state in r²SCAN, but in the hybrids only at saddles with a narrow gap. \"HSE06, relaxed\" is no single point, but has each structure converged again in HSE06. At each charge DFT relaxed starting structures about the site, and for a full shell that stayed there a learned potential proposed more. The lowest form at the site was taken, which needn't be the lowest in the cell. Where hops were searched, it then settled, step by step, into any lower minimum that it reaches with its electrons kept, either over less than 0.2 eV or, if that minimum is no hop away, by a way no higher than its lowest hop. Values are for the settled form unless they say otherwise. Only intact H₂ was searched, and a split pair may lie lower. Its turning is treated as a harmonic vibration, which is crude in a wide void. A formation energy has the Fermi level at the conduction edge, counts O from ½O₂ and H from ½H₂ at rest, and has Kumagai and Oba's correction for a charge's images. A level (q/q′) is the Fermi level at which those charges tie. Levels are counted from the same method's conduction edge in the perfect cell, with its atoms at rest, so a negative one is in the gap and a positive one in the band. A hop moves an O or H by over 1.5 Å to another site, or changes what an H is bonded to. It keeps any trapped electrons at every minimum and saddle on its way, and in r²SCAN has a barrier back of at least 0.15 eV. Its barrier is r²SCAN's highest saddle over the start, with no zero-point energy or correction for images. Where it has several, those within 0.1 eV of that one were tested too, and some lower ones, as where its prefactor is large. Its rate adds the waiting time over any of them that lengthens the wait by a quarter or more in some method. An untested one may still be the slowest. A rate is along that one way, and counts no time in any minimum but the start. A hop's end may fall further. A single hop may be undone, so these aren't the activation energies of diffusion. Rates are from harmonic transition-state theory with quantum modes and no thermal expansion, times Skodje and Truhlar's tunnelling factor for a parabolic barrier. A prefactor is one saddle's rate divided by exp(−barrier/kT), so it includes the zero-point energy, which the barrier leaves out. Every method's rate has r²SCAN's prefactor, in which any other mode within 15 cm⁻¹ of zero counts as 15. A site that has no such form, as one that traps nothing, has no value. A hop is a site's lowest of its sort in r²SCAN, even where the defect would sooner ionise. A site has no value where none of that sort was converged, and may have none where its search suggests a lower one, so those that have one needn't be typical. Nor has it one in a method in which the hop is shallow, with a filled level at its start or a counted saddle over the conduction edge or within 0.3 eV of it. Two sites of a cell that give the same values, as where they lead to one form, count once. Each quantity is over the sites that have it in all the methods shown, and a method that lacks over a fifth of its sites isn't shown. Sites are grouped by the metals about the vacant site, the hydroxyl's O or the hydride, and for a level about the O that was taken out.", "film's_making": "The film is modelled by 8 cubic, periodic and stoichiometric cells of 168 atoms, with no surface and no hydrogen of their own. A learned potential cooled each from a melt, at 10 K/ps from 1,900 to 700 K, at no pressure. r²SCAN relaxed the cells to zero pressure, though a cube keeps a shear stress of about 1 GPa, and aged them: it put a vacancy (neutral, and +2) or a proton at each O, or a hydride beside each metal atom, relaxed, undid that and relaxed again, and kept any form that was over 0.04 eV lower with no O–O or metal–metal bond. A wider search can still find lower ones. A sputtered or ALD film isn't made so, and its structure may differ.", "known_errors": {"levels": "At 34 sites r²SCAN's search was repeated with twice the effort and another seed. Of their 60 forms, 49 kept their energy within 0.05 eV. Seven came out lower, by up to 0.4 eV (about 30% of r²SCAN's gap), and four higher, by up to 0.75. Forms in five compositions were relaxed again in cells eight times as large, in r²SCAN at the lower cutoff and with no new search. Some bare vacancies then gave their electrons to the band, and fell by 0.4 to 1.5 eV (30% of r²SCAN's gap or more), so the small cell can hold forms that a film wouldn't. They were all three neutral ones whose filled level lay within 0.3 eV of the conduction edge, three of 13 from there to 0.7, and seven of nine at +1 within 0.6, but none of 13 deeper forms. With electrons kept at the defect, 39 levels moved by 0.05 eV (root mean square; 4% of that gap), and 81 formation energies by 0.06, but 20 others, in which more than five atoms move over 0.5 Å, by 0.18 (15%). At the same structures, 16 r²SCAN levels differed in VASP by 0.04 eV, and 40 formation energies by 0.07 (root mean squares; 3 and 5% of the gap). From each method's conduction edge, 29 levels lay on average 0.57 eV higher in r²SCAN than in the RPA with G₀W₀'s edge, and 0.40 higher in HSE06 (19 and 14% of G₀W₀'s gap). DD-PBE0's and HISS's differed from the RPA's by 2 and 5% of it (root mean squares), though their gaps are 17% wider.", "hops": "At 34 sites r²SCAN's search was repeated with twice the effort and another seed. Of their 50 lowest barriers, 37 stayed within 0.05 eV. The rest moved by a median of 24%, and three several-fold, mostly as the defect began in another form. At the full cutoff and with opposite finite differences, 12 hops' r²SCAN prefactors moved by 0.08 of a decade (root mean square; 20%), but the harmonic approximation itself wasn't tested. Converged again in cells eight times as large, in r²SCAN at the lower cutoff, 61 barriers moved by 0.10 eV (root mean square; 12% of their mean), and most where the defect rearranges the film widely. Nine more had saddles whose filled level lay over r²SCAN's conduction edge or within 0.3 eV of it, and at least four of those ionised. Even with their electrons kept at the defect, the nine fell by 25% on average (17% in HSE06 at those structures), and two by over 75%. At the same structures, 31 r²SCAN barriers differed in VASP by 0.05 eV (root mean square; 6%). Against the RPA at the same structures, 36 barriers of defects with H were on average 12% lower in r²SCAN, and 7 to 8% in HSE06 and DD-PBE0, while HISS's scattered by 12%. For 24 of bare vacancies, the root mean square difference was 5% in HSE06 and DD-PBE0, 10% in r²SCAN and 14% in HISS."}, "lab_check": {"levels": "We found no measured energy of H₂ in such a film, so that is unchecked. In crystalline ZnO, r²SCAN's harmonic H–H stretch was 1.4% under the one that measured lines imply.", "hops": "We found no measured barrier or rate that is known to be this defect's, so these values are unchecked. Models of films' anneals and transistors' drift that were built on like calculations have missed their tests against measurements."}, "density_g/cm³": 6.27, "sites": "8 in 8 cells, each chosen beside its cell's widest void", "mean_gap_eV": {"r²SCAN": 1.16, "HSE06": 2.22, "DD-PBE0": 3.0, "HISS": 3.12, "HSE06, relaxed": 2.3}, "the formation energy at charge 0, where H₂ stays whole, in eV": {"sites": 8, "mean": {"r²SCAN": 0.11, "HSE06": 0.21, "DD-PBE0": 0.2, "HISS": 0.16, "HSE06, relaxed": 0.21}, "standard_deviation": {"r²SCAN": 0.1, "HSE06": 0.1, "DD-PBE0": 0.09, "HISS": 0.08, "HSE06, relaxed": 0.1}, "least": {"r²SCAN": -0.09, "HSE06": 0.03, "DD-PBE0": 0.03, "HISS": 0.06, "HSE06, relaxed": 0.03}, "most": {"r²SCAN": 0.25, "HSE06": 0.34, "DD-PBE0": 0.33, "HISS": 0.26, "HSE06, relaxed": 0.35}}, "the barrier of the lowest hop found at charge 0 (from H₂ to one H on metal and a hydroxyl), in eV": {"sites": 8, "mean": {"r²SCAN": 0.52, "HSE06": 0.56, "DD-PBE0": 0.57, "HISS": 0.68, "HSE06, relaxed": 0.56}, "standard_deviation": {"r²SCAN": 0.18, "HSE06": 0.19, "DD-PBE0": 0.2, "HISS": 0.25, "HSE06, relaxed": 0.2}, "least": {"r²SCAN": 0.31, "HSE06": 0.32, "DD-PBE0": 0.33, "HISS": 0.33, "HSE06, relaxed": 0.3}, "most": {"r²SCAN": 0.79, "HSE06": 0.79, "DD-PBE0": 0.79, "HISS": 0.92, "HSE06, relaxed": 0.78}}, "log10 of the rate per second of the lowest hop found at charge 0 (from H₂ to one H on metal and a hydroxyl), at 100 °C": {"sites": 8, "mean": {"r²SCAN": 6.0, "HSE06": 5.6, "DD-PBE0": 5.4, "HISS": 3.9, "HSE06, relaxed": 5.5}, "standard_deviation": {"r²SCAN": 2.1, "HSE06": 2.3, "DD-PBE0": 2.3, "HISS": 3.0, "HSE06, relaxed": 2.3}}, "log10 of the rate per second of the lowest hop found at charge 0 (from H₂ to one H on metal and a hydroxyl), at 250 °C": {"sites": 8, "mean": {"r²SCAN": 7.8, "HSE06": 7.4, "DD-PBE0": 7.3, "HISS": 6.2, "HSE06, relaxed": 7.4}, "standard_deviation": {"r²SCAN": 1.5, "HSE06": 1.6, "DD-PBE0": 1.7, "HISS": 2.1, "HSE06, relaxed": 1.7}}, "log10 of the rate per second of the lowest hop found at charge 0 (from H₂ to one H on metal and a hydroxyl), at 400 °C": {"sites": 8, "mean": {"r²SCAN": 8.7, "HSE06": 8.4, "DD-PBE0": 8.4, "HISS": 7.5, "HSE06, relaxed": 8.4}, "standard_deviation": {"r²SCAN": 1.2, "HSE06": 1.3, "DD-PBE0": 1.3, "HISS": 1.7, "HSE06, relaxed": 1.3}}, "the barrier of the lowest hop found at charge 0 (H₂ moves to another place), in eV": {"sites": 7, "mean": {"r²SCAN": 1.05, "HSE06": 1.01, "DD-PBE0": 1.0, "HISS": 0.98, "HSE06, relaxed": 1.01}, "standard_deviation": {"r²SCAN": 0.61, "HSE06": 0.57, "DD-PBE0": 0.56, "HISS": 0.52, "HSE06, relaxed": 0.57}, "least": {"r²SCAN": 0.46, "HSE06": 0.43, "DD-PBE0": 0.43, "HISS": 0.41, "HSE06, relaxed": 0.44}, "most": {"r²SCAN": 1.94, "HSE06": 1.82, "DD-PBE0": 1.81, "HISS": 1.68, "HSE06, relaxed": 1.84}}, "log10 of the rate per second of the lowest hop found at charge 0 (H₂ moves to another place), at 100 °C": {"sites": 7, "mean": {"r²SCAN": -2.4, "HSE06": -1.8, "DD-PBE0": -1.8, "HISS": -1.5, "HSE06, relaxed": -1.9}, "standard_deviation": {"r²SCAN": 9.1, "HSE06": 8.6, "DD-PBE0": 8.5, "HISS": 7.9, "HSE06, relaxed": 8.6}}, "log10 of the rate per second of the lowest hop found at charge 0 (H₂ moves to another place), at 250 °C": {"sites": 7, "mean": {"r²SCAN": 1.8, "HSE06": 2.2, "DD-PBE0": 2.2, "HISS": 2.4, "HSE06, relaxed": 2.1}, "standard_deviation": {"r²SCAN": 6.7, "HSE06": 6.3, "DD-PBE0": 6.3, "HISS": 5.8, "HSE06, relaxed": 6.3}}, "log10 of the rate per second of the lowest hop found at charge 0 (H₂ moves to another place), at 400 °C": {"sites": 7, "mean": {"r²SCAN": 4.1, "HSE06": 4.4, "DD-PBE0": 4.4, "HISS": 4.6, "HSE06, relaxed": 4.4}, "standard_deviation": {"r²SCAN": 5.4, "HSE06": 5.0, "DD-PBE0": 5.0, "HISS": 4.7, "HSE06, relaxed": 5.1}}}